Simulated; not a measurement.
{"defect": "a dangling bond on Si, backed by two Si and one O", "passivant": "F", "place": "0.7 Å into the Si from interface 1, the upper (001) face of Si under HfSiO₄", "stack": "HfSiO₄ on Si(001)", "series": ["one dangling bond's passivants (at H108, a dangling bond on Si, backed by two Si and one O) in a stack of HfSiO₄ on Si(001), by the passivant", "F on the dangling bonds in a stack of HfSiO₄ on Si(001)"], "model": "The clean cell has 234 atoms and is 10.9 × 10.9 Å in the plane. It repeats 17 Å of Si and 16 Å of amorphous HfSiO₄, with no vacuum. The cell is a periodic stack of 17 Å of Si(001), at its own r²SCAN lattice in the plane, and 16 Å of amorphous HfSiO₄, of about 5.5 g/cm³. The channel's two faces have 24 Si–O and 4 Si–H bonds, and 2 Si–Si between their own atoms. The film has just enough oxygen to close every shell. The learned potentials NEP89 and PET-MAD melted the film and cooled it over about 160 ps, with restraints that kept the faces' chosen bonds, the layers and a small dipole, and kept it from crystallising. It was chosen from several such quenches for a clean gap and a weak field in the channel, in r²SCAN. r²SCAN made and undid 24 defects in it, to let it settle, and relaxed its atoms and its period. A real interface has many local structures, and this is only one model.", "method": "Plane-wave PAW DFT in our DFT code, with waves that fade out about a cutoff of 510 eV and end at 561, the one k-point (¼, ¼, ¼) and 0.01 eV of Gaussian smearing. The meta-GGA r²SCAN and the screened hybrid HSE06 each relaxed all the atoms, at a fixed lattice. The learned potential PET-MAD, which knows no charge, relaxed 11 starts of the bare defect and 40 with the passivant, and proposed their forms. Rough neutral single points, and then the relaxed states' orbitals, suggested which charges could be stable with the Fermi level between about -1.6 and 2.7 eV on HSE06's scale below. No charge past ±4 was tried, nor past ±2 in a cell that differs from the clean one only by an O atom or an added H. r²SCAN relaxed the likeliest forms, and any that were built by rule, with the charge +1, 0 or −1 when bare and 0 with the passivant. In each charge that the passivated one held, it also relaxed any new form among the lowest two that another learned potential found from those forms and 32 or more distortions. For the passivated defect that search had two rounds, whose starts and forms are counted together, repeats included. The second had more and other distortions, and handed up to twice as many forms to r²SCAN. HSE06 relaxed the lowest of them, and further starts. Each charge's lowest state was then solved again with a free spin and a search for lower electronic states. A charge counts only if it stays at the defect, and its periodic images are removed by this study's own solution of Komsa and Pasquarello's model for layered dielectrics. The single points are only of the charges that HSE06 holds. So small a cell can't show a shallow level. A layer's band edges are calculated apart, in the same functional on a k-mesh, and lined up by the potential at its inner atoms. They are the bulk material's, and lack a thin layer's confinement, though a monolayer's are those of the lone sheet. A crystal's have r²SCAN's shift from spin–orbit coupling, which nothing else has, and a glass's lie in the tails of its bands. No energy has vibrations or temperature.", "known_errors": "Against 10 measured activation energies of H₂'s reaction with dangling bonds and of the H's loss, with zero-point terms, HSE06 was 0.35 eV off on average (16% of their size). That missed our marks, but beat predicting no change between like cases. The others' mean misses were: HISS 0.36 eV (17%), r²SCAN 0.39 eV (18%). At the Si and Ge of a channel, its barriers counted from H₂ in the gas were on average 0.33 eV too low (21%), and its energies to free an H atom 0.48 eV too high (18%). Some of the measured barriers count from H₂ dissolved in the oxide, which could move that first error by 0.1 eV (6%) either way. Those are all in Si, SiGe, SiC or SiO₂, and no other material's, passivant's or step's energy was checked. r²SCAN's anharmonic X–H stretches were on average 2.6% from 12 measured ones, some of them on free surfaces. That failed our check, as it did no better between like cases than predicting no change. Against 10 measured levels of dangling bonds at Si and SiC under SiO₂, HSE06 was 0.58 eV off on average (28% of the gap). That failed our check, as it did no better between like cases than predicting no change. On Si its +1/0 levels were on average 0.31 eV too low (28%), and its 0/−1 levels 0.13 eV too high (12%). On SiC those of a C adatom over a second-layer C, which may not be the measured centre, were 2.01 eV too high (62%). Against 46 measured levels of main-group defects in bulk crystals, placed in the middle of such stacks' channels, HSE06 gave a value for 43, and was 0.13 eV off on average (7% of the gap). That missed our marks, but beat predicting no change between like cases. Against 24 measured levels of transition metals placed likewise, HSE06 was 0.18 eV off on average (13% of the gap). That passed our check. Against 9 measured levels in insulators, which are less surely assigned, HSE06 gave a value for 7, and was 0.54 eV off on average (8% of the insulator's calculated gap), mostly too low. That missed our marks, but beat predicting no change between like cases. Against 36 measured valence offsets at insulators, HSE06 was 0.73 eV off on average (36% of their size), mostly too low. That missed our marks, but beat predicting no change between like cases. HSE06's isotropic hyperfine couplings were a median of 22% from 9 measured ones. That missed our marks, but beat predicting no change between like cases. A 4×4 k-mesh moved r²SCAN's formation energies of seven defects by up to 0.03 eV (about 1%) in a stack on Si that is 12 Å wide, and a Si vacancy's by 0.18 eV (about 5%) in one of 11 Å. The search for forms had one round unless the method says two, and it can miss a lower one, above all in a glass. After one round, a harder search put some charge over 0.1 eV lower in r²SCAN in 18 of 70 random defects, by 0.55 eV on average (19% of those formation energies) and up to 1.3. After two, a third round did so in 8 of 50 others, by 0.47 eV on average (23% of those formation energies) and up to 1.0. A state with fewer than two unpaired electrons had our DFT code's light search for lower electronic states, and its standard one lowered none of 180 such states. In 139 defects, VASP's r²SCAN levels on the same structures differed by 0.02 eV on average (0.8% of the first layer's HSE06 gap). In 73 cases drawn at random, a wider search from another seed found a passivated form over 0.1 eV lower in r²SCAN for 21, by up to 3.44 eV (74% of its binding energy). In 69 cases, VASP's r²SCAN binding energy on the same structures differed by 0.03 eV on average (0.5%).", "notes": ["The stack was built round an H atom at this site, so a larger passivant may have less room than one that was there as the insulator grew.", "In each charge the search preferred forms in which the passivant stays as a cap on that atom. One with other bonds can be lower.", "The lone interstitial: In HSE06's charge +1 it brings the new bonds Si41–F235 and Si50–F235. In HSE06's charge −1 it brings the new bond Si26–F235.", "With the passivant: No other charge was run, as no form had an orbital at the defect that could take one in that range. This cell can't show a shallow level.", "The interstitial F that some binding energies count from isn't at the named place in every charge. In HSE06 its charge −1 lies 5.7 Å into the Si."], "conventions": "Edges, levels and orbitals count from each functional's own valence edge of Si, where that layer comes nearest to the bare defect, though a lone interstitial inside that layer counts from the edge at its own place. A built-in field makes that edge vary with depth, which moves any energy that changes the charge. A binding energy is what it takes to remove the passivant, and a reaction energy is negative where passivation gives energy off. An energy at an edge or at mid-gap has the Fermi level there in Si, and each defect in its lowest held charge. Atoms keep their numbers in the clean stack, added ones follow those, and z runs across the layers. Each near atom is at its periodic image nearest the defect, so a bond may cross the cell's edge. An IAO charge is an atom's charge in our DFT code's intrinsic atomic orbitals.", "band_edges_eV": {"HSE06": {"Si": {"valence": 0.0, "conduction": 1.13}, "amorphous HfSiO₄": {"valence": -2.76, "conduction": 3.14}}, "HISS": {"Si": {"valence": 0.0, "conduction": 1.41}, "amorphous HfSiO₄": {"valence": -3.17, "conduction": 3.57}}, "TASK": {"Si": {"valence": 0.0, "conduction": 1.0}, "amorphous HfSiO₄": {"valence": -2.51, "conduction": 3.2}}, "r²SCAN": {"Si": {"valence": 0.0, "conduction": 0.76}, "amorphous HfSiO₄": {"valence": -2.22, "conduction": 2.53}}, "G₀W₀ from HSE06, in the bulk crystal, on HSE06's scale, with no like correction to the defect's levels": {"known_error": "G₀W₀'s edges aren't shown to be better than the hybrids'. It has no vertex terms or vibrations, its gap of Si is 1.41 eV, or 26% over the 1.12 measured at room temperature, and a start from r²SCAN made seven crystals' gaps 6 to 15% narrower.", "Si": {"valence": -0.55, "conduction": 0.86}}}, "binding_energy_eV": {"against a free F atom": {"with both in charge 0": {"HSE06": 6.03, "HISS": 6.16, "r²SCAN": 6.17}, "at the valence edge": {"HSE06": 5.66, "HISS": 5.67, "r²SCAN": 6.13}, "at mid-gap": {"HSE06": 6.03, "HISS": 6.16, "r²SCAN": 6.17}, "at the conduction edge": {"HSE06": 5.96, "HISS": 6.15, "r²SCAN": 6.17}}, "against interstitial F, as found at one place 8.0 Å into the Si": {"at the valence edge, where HSE06 gives that the charge +1": {"HSE06": 2.5, "r²SCAN": 2.98}, "at mid-gap, where HSE06 gives that the charge +1": {"HSE06": 3.42, "r²SCAN": 3.41}, "at the conduction edge, where HSE06 gives that the charge −1": {"HSE06": 3.34, "r²SCAN": 3.45}}}, "reaction_energy_at_mid-gap_eV": {"exchanging atoms with F₂ molecules": {"HSE06": -5.25, "HISS": -5.51, "r²SCAN": -5.32}, "from HF, giving off 1/2 H₂": {"HSE06": -2.35, "HISS": -2.47, "r²SCAN": -2.5}}, "effect on the gap of Si": {"bare, it has a deep level in the gap; with the passivant, it is neutral across the gap": ["HSE06", "HISS", "r²SCAN"]}, "lowest_held_charges_as_the_Fermi_level_rises_through_that_gap": {"bare": {"HSE06": ["+1", "0", "−1"], "HISS": ["+1", "0", "−1"], "TASK": ["+1", "0", "−1"], "r²SCAN": ["+1", "0"]}, "passivated": {"HSE06": ["0"], "HISS": ["0"], "r²SCAN": ["0"]}}, "charge_transition_levels_eV": {"bare": {"+1/0": {"HSE06": 0.36, "HISS": 0.49, "TASK": 0.03, "r²SCAN": 0.05}, "0/−1": {"HSE06": 1.06, "HISS": 1.4, "TASK": 0.95, "r²SCAN": 0.8}}, "passivated": "No deep level was found."}, "agreement_of_the_functionals": {"spread_of_the_binding_energy_at_mid-gap": "0.14 eV, or 2% of HSE06's binding energy", "all_give_the_reaction_with_the_elements_one_sign": true, "all_give_one_effect_on_the_gap": true}, "bare_at_mid-gap_in_HSE06": [{"charge": "0", "net_spin_moment_mu_B": 1, "atoms": [{"atom": "Si97", "bonds_angstrom": {"O107": 1.67, "Si94": 2.32, "Si91": 2.323}, "bond_angles_degrees": [106.6, 108.0, 113.8], "iao_charge": 0.49, "iao_charge_in_the_clean_stack": 0.65}], "largest_move_of_a_host_atom_angstrom": {"within 5 Å": 0.06, "beyond": 0.03}, "hirshfeld_spins": {"Si97": 0.56}, "hyperfine_couplings_MHz": [{"atom": "Si97", "isotope": "Si-29", "isotropic": -412.3, "principal_values": [-547.6, -346.2, -343.2]}, {"atom": "Si91", "isotope": "Si-29", "isotropic": -26.6, "principal_values": [-41.0, -20.4, -18.3]}, {"atom": "Si82", "isotope": "Si-29", "isotropic": -30.6, "principal_values": [-39.1, -27.1, -25.5]}, {"atom": "Si81", "isotope": "Si-29", "isotropic": -28.3, "principal_values": [-36.9, -24.6, -23.5]}], "localised_orbitals": [{"eV": -0.12, "spin": "up", "filling": 1.0, "share_on_the_near_atoms": 0.64, "largest_shares": {"Si97": 0.31, "Si91": 0.07, "Si94": 0.06}}, {"eV": 1.51, "spin": "down", "filling": 0.0, "share_on_the_near_atoms": 0.45, "largest_shares": {"Si97": 0.21, "Si91": 0.04, "Si94": 0.04, "Si82": 0.03}}], "included_correction_for_periodic_images_eV": 0.0}], "passivated_in_HSE06": [{"charge": "0", "net_spin_moment_mu_B": 0, "atoms": [{"atom": "F235", "bonds_angstrom": {"Si97": 1.607}, "iao_charge": -0.54}, {"atom": "Si97", "bonds_angstrom": {"F235": 1.607, "O107": 1.644, "Si94": 2.303, "Si91": 2.306}, "bond_angles_degrees": [105.5, 106.6, 107.6, 108.0, 109.8, 119.1], "iao_charge": 1.1, "iao_charge_in_the_clean_stack": 0.65}], "new_bonds_angstrom": {"Si97–F235": 1.61}, "largest_move_of_a_host_atom_angstrom": {"within 5 Å": 0.13, "beyond": 0.03}, "included_correction_for_periodic_images_eV": 0.0, "near_atoms_angstrom": {"F235": [-0.42, -0.42, 0.54], "Si97": [0.42, 0.42, -0.54], "O107": [1.43, 1.46, 0.24], "Si91": [1.73, -1.11, -1.65], "Si94": [-1.06, 1.72, -1.74], "O223": [0.25, 0.72, 2.88], "O113": [-2.11, 2.31, 1.12], "O170": [-0.41, -2.08, 2.83], "Si138": [0.33, -0.79, 3.53], "Si98": [2.54, 2.66, -0.13], "Si86": [-2.51, 0.22, -2.8], "Si102": [-1.98, 3.22, -0.19], "Si83": [0.23, -2.49, -2.85], "O111": [2.62, -2.42, 1.28], "Hf214": [-1.49, 1.98, 2.98], "O192": [1.83, -1.41, 3.35], "Si82": [3.01, 0.29, -3.01], "Si81": [0.32, 3.02, -3.08], "O115": [-2.69, -3.11, 1.51]}}], "higher_forms_with_the_passivant": {"charge 0": {"r²SCAN": [{"eV_higher": 0.64, "net_spin_moment_mu_B": 0, "new_bonds_angstrom": {"Si97–F235": 1.61, "Si138–O154": 1.64}, "broken_bonds_angstrom": {"O133–Hf196": 2.88, "Si138–O192": 2.69, "O154–Si156": 2.67}}, {"eV_higher": 1.12, "net_spin_moment_mu_B": 0, "new_bonds_angstrom": {"Si97–F235": 1.61, "Si138–O169": 1.64}, "broken_bonds_angstrom": {"O107–Hf172": 3.32, "O133–Hf196": 3.07, "Hf134–O169": 2.89, "Si138–O223": 3.76, "Si156–O226": 2.88, "O169–Hf204": 3.07}}]}}, "run_times": ["r²SCAN relaxation in our DFT code, 26 runs (233 to 235 atoms): 97 to 1,046 s each on 16 vCPUs (AMD EPYC, AMD EPYC 9755, Intel Xeon, Intel Xeon 6975P-C).", "search of the defect's forms with the learned potential PET-MAD, 5 runs (233 to 235 atoms): 226 to 410 s each on 16 vCPUs (AMD EPYC, Intel Xeon).", "r²SCAN single point with a search for lower states in our DFT code, 6 runs (233 to 235 atoms): 191 to 556 s each on 16 vCPUs (AMD EPYC, Intel Xeon Platinum 8488C).", "r²SCAN rough single points on the proposed forms in our DFT code, 7 runs (233 to 235 atoms): 80 to 213 s each on 16 vCPUs (AMD EPYC, AMD EPYC 9755, Intel Xeon, Intel Xeon 6975P-C).", "HSE06 relaxation in our DFT code, 8 runs (233 to 235 atoms): 396 to 2,429 s each on 16 vCPUs (AMD EPYC, AMD EPYC 9755, Intel Xeon, Intel Xeon 6975P-C, Intel Xeon Platinum 8488C).", "HSE06 single point with a search for lower states in our DFT code, 4 runs (233 to 234 atoms): 41 to 46 s each on one H200.", "HISS single point with a search for lower states in our DFT code, 3 runs (233 atoms): 63 to 80 s each on one H200.", "HISS single point with a search for lower states in our DFT code, 2 runs (234 atoms): 66 to 94 s each on one H100.", "TASK single point with a search for lower states in our DFT code, 4 runs (233 to 234 atoms): 209 to 1,010 s each on 16 vCPUs (AMD EPYC, Intel Xeon).", "r²SCAN relaxation in our DFT code, 4 runs (234 atoms): 12 to 15 s each on one H100.", "relaxations with a learned potential, and not DFT, 6 runs (234 to 235 atoms): 7 to 11 s each on one shared H100.", "r²SCAN single point with a search for lower states in our DFT code (234 atoms): 15 s on one H100.", "HSE06 relaxation in our DFT code (234 atoms): 16 s on one H100.", "HSE06 single point with a search for lower states in our DFT code (234 atoms): 49 s on one H100.", "HSE06 single point with a search for lower states in our DFT code, 3 runs (235 atoms): 935 to 1,485 s each on 32 vCPUs (AMD EPYC, Intel Xeon)."]}